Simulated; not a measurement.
{"formula": "CuGaS2", "space_group": "I-42d", "property": "the electronic and static permittivities, Born charges and optical vibrations at Γ", "method": {"name": "the dielectric response, starting from the crystal as relaxed in HSE06+D3", "program": "our DFT code", "run_in": "HSE06+D3", "by_quantity": ["birefringence: HSE06+D3, of the electrons alone, at long wavelengths; in size", "refractive index: HSE06+D3, of the electrons alone, at long wavelengths"], "in_general": "Perturbation theory gives the electronic permittivity and, except in most magnets, the Born charges. Where it can't take the ground state's functional, another stands in. Harmonic vibrations give the ions' part. Against measurements, r²SCAN's electronic permittivity was typically 5% off (HSE06's 2%), at worst 31% high or 66% low, and the top frequency 3%. Across 120 crystals, r²SCAN's static permittivity was typically 4% off below 20, and 21% above. Our DFT code gives the electrons' response and force constants. A repeat uses VASP. Our own scripts take slopes where runs give only forces or Berry phases, impose symmetry and sum rules, find the modes, and apply Gonze and Lee's formulas.", "caveats": ["Our DFT code calculated the response to a field and the vibrations at Γ by perturbation theory in HSE06+D3, for the relaxed crystal. The force constants come from a coarser k-mesh than usual, and are corrected by the change that r²SCAN shows between the two. The field's k-mesh was a little too coarse. So the response is corrected by two thirds of the change that r²SCAN shows from that mesh to a converged one, since HSE06's electronic permittivity changed by about that share in our tests."]}, "values": {"electronic_permittivity": 6.36, "static_permittivity": 8.5, "refractive_index": 2.522, "birefringence": 0.005, "lowest_optical_vibration_at_Γ_in_cm⁻¹": 80, "highest_vibration_at_Γ_without_the_longitudinal_shift_in_cm⁻¹": 385, "highest_vibration_at_Γ_with_the_longitudinal_shift_in_cm⁻¹": 415}, "structure": {"cell": {"a": 5.287, "c": 10.409}, "sites": [["Cu", "4a", 0, 0, 0], ["Ga", "4b", 0, 0, 0.5], ["S", "8d", 0.253, 0.25, 0.125]], "relaxed_in": "HSE06+D3", "starting_structure": "a measured one from the Crystallography Open Database"}, "notes_on_the_results": {"notes": ["Our DFT code calculated the response to a field and the vibrations at Γ by perturbation theory in HSE06+D3, for the relaxed crystal. The force constants come from a coarser k-mesh than usual, and are corrected by the change that r²SCAN shows between the two. The field's k-mesh was a little too coarse. So the response is corrected by two thirds of the change that r²SCAN shows from that mesh to a converged one, since HSE06's electronic permittivity changed by about that share in our tests. Uncorrected, its mean is 6.18.", "Electronic permittivity ε∞, with the ions held: 6.37 in the plane of a and b and 6.34 along c, with a mean of 6.36. Well below the gap and above the vibrations, the mean gives a refractive index of 2.522, and the birefringence is 0.005, with the lower index for a field along c.", "Born charges in e, as means over directions: Cu +0.69, Ga +2.73, S −1.71 (principal values −2.46, −1.52 and −1.14).", "Static permittivity, with the ions free and the cell held: 8.24 in the plane of a and b and 8.91 along c, with a mean of 8.46. Of the 2.10 that the ions add to the mean, 0.68 comes from the vibration at 349 cm⁻¹ (kinetic energy 66% S and 32% Ga), 0.45 from that at 271 cm⁻¹ (74% S and 18% Cu) and 0.40 from that at 282 cm⁻¹ (78% S and 17% Cu). The lowest vibration that adds 0.1 or more is at 102 cm⁻¹ (50% Cu, 38% Ga and 12% S), and adds 0.11. The polar vibrations' mean frequency, weighted by what each adds and taken over inverse squares, is 259 cm⁻¹.", "Optical vibrations at Γ, without the longitudinal shift, in cm⁻¹: 80* (×2), 102*, 107, 123* (×2), 180* (×2), 211, 271*, 282* (×2), 305, 328, 349* (×2), 375, 377, 380* (×2), 385*. Those marked * are infrared-active. The lowest one's kinetic energy is 72% Cu, 17% S and 10% Ga, and the highest one's 82% S and 18% Ga. With the field that a long polar wave brings, the highest frequency in any direction is 415 cm⁻¹, and that vibration's kinetic energy is 76% S and 24% Ga."]}, "run_times": {"this_calculation": ["Our DFT code, HSE06+D3 DFPT Γ-point phonons with their ground state (8 atoms, 32 k-points): 5.9 min on 16 vCPUs (Intel Xeon).", "Our DFT code, r²SCAN DFPT Γ-point phonons with their ground state (8 atoms, 32 k-points): 1.7 min on 4 vCPUs (Intel Xeon).", "Our DFT code, r²SCAN DFPT Γ-point phonons with their ground state (8 atoms, 147 k-points): 53 s on 16 vCPUs (AMD EPYC).", "Our DFT code, HSE06 single point (8 atoms, 75 k-points): 34 s on 16 vCPUs (Intel Xeon).", "Our DFT code, HSE06 DFPT permittivity and Born charges with their ground state (8 atoms, 75 k-points): 18 min on 16 vCPUs (Intel Xeon).", "Our DFT code, r²SCAN DFPT permittivity and Born charges with their ground state (8 atoms, 75 k-points): 2.6 min on 4 vCPUs (Intel Xeon).", "Our DFT code, r²SCAN DFPT permittivity and Born charges with their ground state (8 atoms, 147 k-points, 960-point k-mesh for the field's response in a reduced basis): 4.5 min on 16 vCPUs (Intel Xeon).", "Together these used 8.2 vCPU-hours."]}}